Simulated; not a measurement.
{"formula": "Na3Mn(CO3)(PO4)", "space_group": "P2_1/m", "property": "electric field gradients and quadrupole couplings", "method": {"name": "r²SCAN+U (U = 1.7 eV on Mn)", "program": "dft", "known_error": "In our tests on 74 crystals, none a known magnet or with a U, 83 quadrupole couplings lay typically 10% from the measured ones, but small ones can be far off, and in four salts with nearly degenerate d orbitals Fe's Mössbauer splittings were mostly 1.6 to 3 times too large."}, "notes": ["The gradients are for atoms at rest. Vzz is the tensor's principal value of largest size. A coupling is the size of eQVzz/h, for the isotope's tabulated quadrupole moment Q (Stone, IAEA, INDC(NDS)-0833, 2021). A site's number counts its element's sites in the structure's order.", "The gradients are those of the magnetic state, whose order, uneven filling of the orbitals or slight distortion can give a site a gradient or an asymmetry that the structure's symmetry forbids. Where it makes a site's atoms differ, the largest is given. An NQR line leaves out the hyperfine field of that order, which would split it.", "The remaining notes are on the crystal's structure and ground state.", "In our tests on oxides of divalent Mn or Ni, the gap in r²SCAN with a U was mostly too narrow, by up to 1.8 eV.", "r²SCAN+U can choose the wrong magnetic order, or give one to a crystal that really has none."], "caution": "Some of these results are doubtful; see the notes after them.", "values": {"sites": {"Na1": {"Vzz_1e21_V_per_m2": 1.85, "asymmetry": 0.63, "Vzz_axis": "along b", "isotope": "23Na", "quadrupole_coupling_size_MHz": 4.64, "highest_NQR_line_MHz": 2.47}, "Na2": {"Vzz_1e21_V_per_m2": -0.8, "asymmetry": 0.78, "Vzz_axis": "towards a neighbouring O", "isotope": "23Na", "quadrupole_coupling_size_MHz": 2.01, "highest_NQR_line_MHz": 1.1}, "Mn": {"Vzz_1e21_V_per_m2": 2.85, "asymmetry": 0.15, "isotope": "55Mn", "quadrupole_coupling_size_MHz": 22.7, "highest_NQR_line_MHz": 6.78}, "C": {"Vzz_1e21_V_per_m2": 3.09, "asymmetry": 0.03}, "P": {"Vzz_1e21_V_per_m2": 0.39, "asymmetry": 0.37}, "O1": {"Vzz_1e21_V_per_m2": 8.59, "asymmetry": 0.21, "isotope": "17O", "quadrupole_coupling_size_MHz": 5.32, "highest_NQR_line_MHz": 1.58}, "O2": {"Vzz_1e21_V_per_m2": 11.7, "asymmetry": 0.78, "isotope": "17O", "quadrupole_coupling_size_MHz": 7.27, "highest_NQR_line_MHz": 1.99}, "O3": {"Vzz_1e21_V_per_m2": 8.39, "asymmetry": 0.25, "isotope": "17O", "quadrupole_coupling_size_MHz": 5.19, "highest_NQR_line_MHz": 1.54}, "O4": {"Vzz_1e21_V_per_m2": 11.9, "asymmetry": 0.95, "isotope": "17O", "quadrupole_coupling_size_MHz": 7.37, "highest_NQR_line_MHz": 1.96}, "O5": {"Vzz_1e21_V_per_m2": 11.7, "asymmetry": 0.85, "isotope": "17O", "quadrupole_coupling_size_MHz": 7.22, "highest_NQR_line_MHz": 1.96}, "O6": {"Vzz_1e21_V_per_m2": 8.4, "asymmetry": 0.15, "isotope": "17O", "quadrupole_coupling_size_MHz": 5.2, "highest_NQR_line_MHz": 1.55}}}, "structure": {"cell": {"a": 5.116, "b": 6.726, "c": 8.972, "beta": 90.33}, "sites": [["Na", "2e", 0.2394, 0.25, 0.4174], ["Na", "4f", 0.247, 0.5005, 0.7579], ["Mn", "2e", 0.7771, 0.25, 0.8626], ["C", "2e", 0.7371, 0.25, 0.5611], ["P", "2e", 0.3004, 0.25, 0.0897], ["O", "2e", 0.1779, 0.25, 0.9326], ["O", "2e", 0.5301, 0.25, 0.6427], ["O", "2e", 0.6019, 0.25, 0.0728], ["O", "2e", 0.7176, 0.25, 0.4183], ["O", "2e", 0.9639, 0.25, 0.6246], ["O", "4f", 0.2186, 0.0661, 0.1813]], "relaxed_in": "r²SCAN+U (U = 1.7 eV on Mn)", "starting_structure": "a measured one from the Crystallography Open Database"}, "ground_state": {"method": "r²SCAN+U", "program": "dft", "energy_above_hull_meV_per_atom": 0, "magnetic_order": "antiferromagnetic"}, "notes_on_the_results": {"notes": ["Where the asymmetry is near 1, Vzz's sign and axis say little."]}, "run_times": {"this_property": ["r²SCAN+U single point with electric field gradients (52 atoms, 72 k-points, spin-polarised): 64 s on 16 vCPUs (AMD EPYC)."]}}